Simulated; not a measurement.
{"fragment": "I", "formula": "I", "covered_by": "I*, 7 in the cell, or 6.7 a nm²", "face": "δ-Ni₂Si(100)", "about": "Part of a network of reactions for the thermal atomic layer deposition of Ni2Si on itself. The slab was cut from the crystal at rev-vdW-DF2's lattice (a = 5.016, b = 3.715, c = 7.040 Å), and is 6.9 Å thick, with its lowest 44% of atoms held and Ni outermost. In rev-vdW-DF2 it had the lowest surface energy, by only 1 to 3%, of 57 endings of 9 low-index faces that aren't polar, each in its smallest cell, at chemical potentials midway between those of the film's equilibria with its two neighbouring solids. In rev-vdW-DF2's tests of this slab with Cl, CO and an adatom, a finer k-mesh than the energies' moved an energy of adsorption by up to 0.007 eV (0.5%), a wider cell (where the site was the same) by 0.009 eV (0.7%), and more held layers by 0.07 eV (5.0%), where the percentages are of those energies' mean size. The film is taken to be this form of the crystal, though it may grow in another, or be amorphous.", "method": "Plane-wave PAW DFT in our DFT code. rev-vdW-DF2 made the structures and vibrations, from starts that learned potentials proposed, and r²SCAN+rVV10, optB88-vdW and RPBE are single points on those structures. optB88-vdW is close kin to rev-vdW-DF2, so their agreement shows little. RPBE has no dispersion, so it binds large fragments too weakly, to the slab and to each other. A star marks what is adsorbed. Energies are electronic, with no zero-point energy unless they say so. PET-MAD ran with D3 dispersion. The slab is Ni48Si24, with its lowest 32 atoms held, in a cell of 1.05 nm² by 22.5 Å, with a dipole correction. Its k-mesh is 2×2 shifted for structures and 3×3 for energies, which are extrapolated from a Gaussian smearing of 0.2 eV. Each energy had a search for lower electronic states. rev-vdW-DF2's also tested for a magnet, and the other methods have spin only where it found one. In a bond or a structure the slab's atoms are marked (s) and the layer's (l), and z is from the slab's highest atom under the layer alone. Atoms count as bonded within 1.22 times the sum of their covalent radii plus 0.1 Å, and hollows of different stacking aren't told apart. Wavenumbers are with the slab held still, so by the reduced mass the stretch of a bond to one of its atoms is too low, by up to about half where that atom is much the lighter. The layer is held still too, so the stretch of a heavy atom's bond to one of its light atoms can be several times too low. The layer's copies are spectators, and whatever the equation names is added to them. Every structure has that same count, which stay whole on the slab but are arranged anew, and its energy is taken against the layer alone, as its own search arranged it, which needn't be the lowest way. What is added can squeeze the spectators into the rest of a small cell, which can cost more than on a wide face at this coverage. Only a metal atom that is added, bare or in a complex, may bond to spectators, and not if one of its ligands is their like. Any other bond to one counts as another species, and so as another step. Whether such a layer would form, or last at a process's temperature, isn't tested here.", "the_layer_alone_in_rev-vdW-DF2": {"copies_by_their_bonds": {"I to 1 Ni and 1 Si": 3, "I to 2 Ni": 2, "I to 2 Ni and 1 Si": 2}}, "known_errors": ["Against 9 binding energies of H, O and small molecules on Ru, Rh and Ir, derived from measurements, the mean absolute error was 0.33 eV (29% of the mean size) in rev-vdW-DF2, 0.49 (43%) in r²SCAN+rVV10, 0.33 (29%) in optB88-vdW and 0.29 (25%) in RPBE. In rev-vdW-DF2, all of them were too strong. RPBE's error is mostly that of NH₃ and two alkanes, which it binds too weakly or not at all. In rev-vdW-DF2, 7 differences between them of over 0.2 eV (0.61 on average) were 25% off, and 100% had the right sign. So rev-vdW-DF2 missed our pass mark (0.2 eV and 25%, with differences under 50% off and 85% right in sign). Trends between faces are barely tested. No measured case had a halogen, a precursor or a large ligand, or was on Mo or a compound.", "That check is of clean faces. Among spectators only two values were checked, water's binding among O on Ru and CO's barrier to burning among O on Rh (with 0.44 of a layer, against the measured 0.5), and the mean absolute error was 0.18 eV (20% of the mean size) in rev-vdW-DF2, 0.33 (37%) in r²SCAN+rVV10, 0.18 (21%) in optB88-vdW and 0.27 (30%) in RPBE. These are too few for a pass.", "A lower arrangement may exist. A fragment that is no step's reactant has seldom had such a start.", "Of 161 random states and tops on covered faces, a search twice as long from another seed found one lower by over 0.1 eV for 29 (18%), by 1.12 eV at most, and only a higher one for 25. It found one for 1 of the 2 that had none.", "In 14 random cases with no spin in the narrower cells, VASP's r²SCAN+rVV10 gave the saddles' heights over their two ends within 0.008 eV of this program's on average (1.0% of their mean size), and 0.04 eV at worst."], "search": "The learned potential PET-MAD relaxed 56 starts, and then 32 changes to the lowest. Another learned potential relaxed the lowest again. DFT relaxed 2 of the proposed structures.", "reaction": "I(g) → I*", "its_energy_eV": {"covered": {"rev-vdW-DF2": -2.21, "r²SCAN+rVV10": -2.29, "optB88-vdW": -2.17, "RPBE": -1.26, "range": "1.03 eV, 52% of their mean size (0.12 eV without RPBE)", "signs": "agree"}, "clean": {"rev-vdW-DF2": -3.11, "r²SCAN+rVV10": -3.24, "optB88-vdW": -3.06, "RPBE": -2.54}}, "rise_from_the_clean_face_eV": {"rev-vdW-DF2": 0.9, "r²SCAN+rVV10": 0.95, "optB88-vdW": 0.89, "RPBE": 1.28, "range": "0.39 eV, 39% of their mean size (0.06 eV without RPBE)", "signs": "agree"}, "in_rev-vdW-DF2": {"bonded": "I to 1 Ni and 1 Si", "bonded_on_the_clean_face": "I to 2 Ni", "bonds_to_the_slab_Å": {"I1–Ni(s)": [2.52], "I1–Si(s)": [2.78]}, "bader_charge_e": -0.21, "work_function_eV": {"the_layer_alone": 4.99, "with_it": 4.94}, "wavenumbers_cm-1": "67 75 119", "to_the_nearest_spectators_Å": ["I1–I(l) 3.71", "I1–I(l) 3.71", "I1–I(l) 3.96"], "structure_Å": "I1 0.00 0.00 1.59; Si(s) 0.97 1.03 -0.80; Ni(s) -0.61 -0.64 -0.77; I(l) -2.70 2.56 1.59; I(l) 2.70 -2.55 1.59; I(l) 1.05 3.81 1.78"}, "run_times": ["a search for a fragment's layers with the learned potential PET-MAD (82 atoms): 1,012 s on 16 vCPUs (AMD EPYC).", "anneals by molecular dynamics, and relaxations with a learned potential, and not DFT, 2 runs (79 to 80 atoms): 116 to 120 s each on one shared H100.", "relaxations with a learned potential, and not DFT, 3 runs (79 to 80 atoms): 1 s each on one shared H100.", "rev-vdW-DF2 relaxation of a slab in our DFT code, 8 runs (79 to 80 atoms): 22 to 131 s each on 16 vCPUs (AMD EPYC, Intel Xeon).", "rev-vdW-DF2 single point on a slab in our DFT code, with a search for lower electronic states, 4 runs (79 to 80 atoms): 24 to 493 s each on 16 vCPUs (AMD EPYC).", "a search for a fragment's poses with the learned potential PET-MAD (73 atoms): 57 s on 16 vCPUs (AMD EPYC).", "a search for a fragment's poses among spectators with the learned potential PET-MAD (80 atoms): 252 s on 16 vCPUs (AMD EPYC).", "r²SCAN+rVV10 single point on a slab in our DFT code, with a search for lower electronic states, 2 runs (79 to 80 atoms): 171 to 202 s each on 16 vCPUs (AMD EPYC).", "optB88-vdW single point on a slab in our DFT code, with a search for lower electronic states, 2 runs (79 to 80 atoms): 68 to 97 s each on 16 vCPUs (AMD EPYC).", "RPBE single point on a slab in our DFT code, with a search for lower electronic states, 2 runs (79 to 80 atoms): 55 to 68 s each on 16 vCPUs (AMD EPYC).", "rev-vdW-DF2 force constants of an adsorbate by finite differences in our DFT code (80 atoms): 132 s on 16 vCPUs (AMD EPYC)."]}